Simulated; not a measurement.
{"formula": "MnHf4(PO4)6", "space_group": "R-3", "property": "refractive index and optical absorption", "method": {"name": "r²SCAN+U by independent particles, moved to HSE06's gap, without excitons, local fields, phonons or spin–orbit coupling", "program": "dft", "known_error": "We have no test on magnets, and in our tests on 54 other crystals with direct gaps over 1.2 eV, it missed the refractive index measured below the gap by 3% on average."}, "notes": ["In a magnet one shift for all transitions is crude, and those within an ion's own shell, which colour many such crystals, are missing.", "The onsets share the error of HSE06's gap. We have no test on such salts of divalent manganese, and in our tests on ten ionic halides without moments, to which it gave 4 to 6 eV, HSE06 was 1.1 to 2.6 eV narrower than the measured band gap.", "Coordinates of k are in the reciprocal axes of the conventional cell.", "The remaining notes are on the crystal's structure and ground state.", "In our tests on oxides of divalent Mn or Ni, the gap in r²SCAN with a U was mostly too narrow, by up to 1.8 eV.", "r²SCAN+U can choose the wrong magnetic order, or give one to a crystal that really has none."], "caution": "The crystal's structure or ground state is in some doubt; see the notes after the results.", "values": {"refractive_index_at_long_wavelengths": 1.66, "electronic_permittivity": 2.75, "refractive_index_at_589_nm": 1.67, "refractive_index_at_589_nm_by_polarisation": {"across c": 1.67, "along c": 1.68}, "birefringence_at_long_wavelengths": 0.009, "birefringence_at_589_nm": 0.009, "abbe_number": 58, "onset_of_direct_absorption_at_1_per_μm_eV": 6.86, "onset_above_band_gap_eV": 0.81, "onset_of_direct_absorption_at_10_per_μm_eV": 7.25, "direct_absorption_at_589_nm_per_μm": 0, "efficiency_of_an_ideal_solar_cell_0.5_μm_thick_by_direct_absorption_percent": 0.0}, "structure": {"cell": {"a": 8.858, "c": 21.72}, "sites": [["Mn", "3a", 0, 0, 0], ["Hf", "6c", 0, 0, 0.1468], ["Hf", "6c", 0, 0, 0.3658], ["P", "18f", 0.0118, 0.295, 0.7462], ["O", "18f", 0.0157, 0.199, 0.8046], ["O", "18f", 0.0209, 0.2041, 0.4159], ["O", "18f", 0.0173, 0.1984, 0.6894], ["O", "18f", 0.0285, 0.8424, 0.9222]], "relaxed_in": "r²SCAN+U (U = 1.7 eV on Mn)", "starting_structure": "a guess, made by putting other elements into another crystal's structure, and relaxing or resizing it with learned potentials"}, "ground_state": {"method": "r²SCAN+U", "program": "dft", "energy_above_hull_meV_per_atom": 0, "magnetic_order": "ferromagnetic", "kind_of_order_is_decided_in_this_method": false}, "notes_on_the_results": {"notes": ["Every transition is moved up by 1.19 eV, which makes the least direct gap 6.13 eV, as in HSE06. The band gap in HSE06 is 6.05 eV, and without a phonon or the flip of a spin nothing is absorbed between the two.", "The transition across r²SCAN+U's least direct gap, at the zone-boundary point k = (0, 0, 1.5), is forbidden or nearly so: its Kane energy 2|p|²/m is under 0.01 eV. The first transition at that point whose mean Kane energy is 1 eV or more lies 1.17 eV higher.", "Direct absorption that is under 1 per μm, but can still matter in a thick piece, begins at the least direct gap of 6.13 eV.", "The polarisations' onsets lie close together: their spread, from where one reaches 1 per μm to where all do, is 0.01 eV.", "Up to 13 eV, the mean ε₂, smoothed by 0.1 eV, has peaks of 3.5 at 8.3 eV and 2.2 at 9.6 eV.", "The remaining notes are on the crystal's structure and ground state.", "The magnetic order is undecided, since the lowest states are too close to rank with confidence. The spins lie 8.9 Å or more apart and hardly couple, so they would be paramagnetic at all but the lowest temperatures.", "The gap depends on the order: in r²SCAN+U and on the same k-points, another state, with opposed spins and no net moment, has a gap that is 0.05 eV wider."]}, "run_times": {"this_property": ["HSE06 single point with band energies (35 atoms, 16 k-points, bands at 3 k-points, spin-polarised): 90 s on 16 vCPUs (AMD EPYC).", "r²SCAN+U single point with independent-particle optics (35 atoms, 98 k-points, 279 bands, k·p interpolation between the k-points, spin-polarised): 97 s on 16 vCPUs (AMD EPYC).", "r²SCAN+U single point with independent-particle optics (35 atoms, 98 k-points, 1 k-point for the optics, 91 empty bands, spin-polarised): 66 s on 16 vCPUs (AMD EPYC).", "Together these used 67 vCPU-minutes."]}}